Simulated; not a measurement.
{"formula": "TaNb6Ga", "space_group": "Pm-3", "property": "relaxed structure and formation energy", "method": {"name": "r²SCAN", "program": "dft", "known_error": "On alloys and other crystals with few anions or none in our tests, it missed measured formation enthalpies by 0.05 eV per atom and volumes by 1.5% on average. Its competing phases and elements may have used one too. Put on one zero, their energies agreed within 0.13 meV per atom in nine of ten, but about one magnetic run in fifty ended in another state."}, "notes": ["A learned potential took the relaxation's first steps, and DFT finished it. No distortion of lower symmetry was looked for, except any that an order of spins or orbitals brings, so the crystal may be unstable against one.", "The values with spin–orbit coupling rest on a further run, with no atom moved. All the others leave it out.", "The hull is built from a list of measured and predicted phases of these elements, in the same method. Most of those were relaxed by a learned potential and then loosely by DFT, which in a few left the potential's cell as it was.", "In our tests the cohesive energies of 22 transition metals missed by 0.4 eV per atom on average, and a compound carries its elements' errors in proportion.", "The states at the Fermi level are averaged over about 0.1 eV.", "The formation energy is relative to bcc Ta, bcc Nb and α-Ga.", "Our list of phases has no other structure of this formula, so none was compared."], "structure": {"cell": {"a": 5.222}, "sites": [["Ta", "1a", 0, 0, 0], ["Nb", "6f", 0.247, 0, 0.5], ["Ga", "1b", 0.5, 0.5, 0.5]], "relaxed_in": "r²SCAN", "before_relaxation": {"source": "a calculated one from the Alexandria database", "space_group": "Pm-3", "cell": {"a": 5.252}, "sites": [["Ta", "1a", 0, 0, 0], ["Nb", "6f", 0.2475, 0, 0.5], ["Ga", "1b", 0.5, 0.5, 0.5]]}}, "values": {"formation_energy_eV_per_atom": -0.146, "energy_above_hull_meV_per_atom": 0, "cohesive_energy_eV_per_atom": 6.32, "band_gap_eV": 0.0, "states_at_fermi_level_per_eV_per_atom": 0.74, "unenhanced_sommerfeld_coefficient_mJ_per_K2_per_mol_of_atoms": 1.75, "density_g_per_cm3": 9.43, "volume_Å3_per_atom": 17.8, "magnetic_order": "none", "formation_energy_with_spin_orbit_eV_per_atom": -0.149, "band_gap_with_spin_orbit_eV": 0.0, "states_at_fermi_level_with_spin_orbit_per_eV_per_atom": 0.76, "dimensions_of_bonding": 3, "is_polar": false, "nearest_neighbours_Å": {"Nb–Nb": 2.58, "Ta–Nb": 2.91, "Nb–Ga": 2.93}, "neighbours": {"Ta": "12 Nb at 2.91 Å [icosahedron]", "Nb": "10 Nb (1 at 2.58, 1 at 2.64 and 8 at 3.20 Å), 2 Ta at 2.91 Å and 2 Ga at 2.93 Å", "Ga": "12 Nb at 2.93 Å [icosahedron]"}, "lowest_mixture_of_other_formulas": [{"formula": "Ta3Nb13", "space_group": "Amm2", "share_of_atoms": 0.656, "formation_energy_eV_per_atom": -0.003, "structure_is_from": "Alexandria"}, {"formula": "Nb3Ga2", "space_group": "P4/mbm", "share_of_atoms": 0.312, "formation_energy_eV_per_atom": -0.449, "structure_is_from": "the Materials Project"}, {"formula": "TaNb15", "space_group": "Cmmm", "share_of_atoms": 0.031, "formation_energy_eV_per_atom": -0.001, "structure_is_by_analogy": true}], "energy_above_that_mixture_meV_per_atom": -4}, "notes_on_the_results": {"notes": ["The relaxed crystal is itself among the listed phases, one from Alexandria.", "No lower state came from starting with parallel spins."]}, "run_times": {"relaxation_and_ground_state": ["The learned potential PET-MAD, first guess at the structure, which DFT may not use (8 atoms): 12 s on 4 vCPUs (Intel Xeon).", "r²SCAN single point, 5 runs (8 atoms): from 7 s (54 k-points, spin-polarised) to 13 s (686 k-points) on 4 vCPUs (AMD EPYC), summing to 48 s.", "r²SCAN relaxation (8 atoms, 250 k-points, 5 steps): 12 s on 4 vCPUs (AMD EPYC).", "r²SCAN single point with band energies (8 atoms, 432 k-points, bands at 100 k-points): 15 s on 4 vCPUs (AMD EPYC).", "r²SCAN single point with density of states (8 atoms, 128 k-points, 1,024-point k-mesh for the density of states): 10 s on 4 vCPUs (AMD EPYC).", "r²SCAN+SOC single point with density of states (8 atoms, 128 k-points, 1,024-point k-mesh for the density of states): 13 s on 16 vCPUs (AMD EPYC).", "Together these used 9.9 vCPU-minutes."]}}